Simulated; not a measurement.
{"formula": "Cs4PmAc3S8", "space_group": "R-3m", "property": "refractive index and optical absorption", "method": {"name": "r²SCAN+rVV10 by independent particles, moved to HSE06's gap, without excitons, local fields, phonons or spin–orbit coupling", "program": "our DFT code", "known_error": "We have no test with 4f electrons held in the core, and in our tests on 54 other crystals with direct gaps over 1.2 eV, it missed the refractive index measured below the gap by 3% on average."}, "notes": ["The 4f electrons of Pm are held in the core, so every transition from or to them is missing, and the real crystal can absorb light below these onsets.", "Spin–orbit coupling, which is left out, narrows the band gap by an estimated 0.10 eV, and may move the onsets by as much.", "The onsets share the error of HSE06's gap. In our tests on six semiconductors with 4f electrons in the core, HSE06's gap was narrower than the measured one, mostly an edge of absorption, by 0.35 eV on average and by up to 0.6.", "The remaining notes are on the crystal's structure and ground state.", "Pm is calculated as trivalent, with its 4f electrons held in the core, so their moment and levels are left out. Its PAW file is pslibrary's, regenerated with an added f projector that was set by agreement with VASP.", "The gap in r²SCAN+rVV10 is usually too narrow, but the 4f levels that are left out, above all Pr's and Tb's, can really lie inside a wide gap, and make the real one narrower still.", "With spin–orbit coupling a gap in r²SCAN+rVV10 is usually too narrow, so it needn't be nearer the real one than the gap without.", "The ground state's values with spin–orbit coupling are our DFT code's without it, plus the changes that VASP finds in r²SCAN, since our DFT code can't add it with our PAW files that hold 4f electrons in the core."], "caution": "The crystal's structure or ground state is in some doubt; see the notes after the results.", "structure": {"cell": {"a": 8.772, "c": 24.175}, "sites": [["Cs", "3a", 0, 0, 0], ["Cs", "9e", 0.5, 0, 0], ["Pm", "3b", 0, 0, 0.5], ["Ac", "9d", 0.5, 0, 0.5], ["S", "6c", 0, 0, 0.2322], ["S", "18h", 0.1606, 0.8394, 0.5637]], "relaxed_in": "r²SCAN+rVV10", "starting_structure": "a calculated one from the Alexandria database"}, "values": {"refractive_index_at_long_wavelengths": 2.1, "electronic_permittivity": 4.4, "refractive_index_at_589_nm": 2.19, "refractive_index_at_589_nm_by_polarisation": {"across c": 2.21, "along c": 2.13}, "birefringence_at_long_wavelengths": 0.067, "birefringence_at_589_nm": 0.084, "abbe_number": 16, "onset_of_direct_absorption_at_1_per_μm_eV": 3.48, "onset_above_band_gap_eV": 0.09, "onset_of_direct_absorption_at_10_per_μm_eV": 3.79, "direct_absorption_at_589_nm_per_μm": 0, "efficiency_of_an_ideal_solar_cell_0.5_μm_thick_by_direct_absorption_percent": 1.3}, "ground_state": {"method": "r²SCAN+rVV10", "program": "our DFT code", "energy_above_hull_meV_per_atom": 10, "magnetic_order_without_4f_moments": "none"}, "notes_on_the_results": {"notes": ["Every transition is moved up by 0.60 eV, which makes the least direct gap 3.40 eV, as in HSE06. That is also its band gap. The calculated cell is nearly 4 copies of a smaller one, whose bands it folds together, so the least direct gap here may be an indirect gap of that smaller cell.", "The transition across r²SCAN+rVV10's least direct gap, at Γ in this cell's folded zone, is weak: its Kane energy 2|p|²/m is 0.05 eV, as a mean over polarisations (0.08 across c and 0.00 along c). That is summed over the 2 transitions within about 0.03 eV of the lowest. The first transition at that point whose mean Kane energy is 1 eV or more lies 0.08 eV higher.", "The polarisations' onsets lie close together: their spread, from where one reaches 1 per μm to where all do, is 0.02 eV.", "Up to 10 eV, the mean ε₂, smoothed by 0.1 eV, has peaks of 3.8 at 5.2 eV and 7.0 at 7.1 eV.", "The remaining notes are on the crystal's structure and ground state.", "The ground state's band edges weren't searched for again with spin–orbit coupling, so its gap with that may be too wide."]}, "run_times": {"this_property": ["Our DFT code, HSE06 single point with band energies (16 atoms, 25 k-points, bands at 4 k-points): 7.0 min on 32 vCPUs (Intel Xeon).", "Our DFT code, r²SCAN+rVV10 single point with independent-particle optics, 2 runs (16 atoms, 50 k-points): 2.0 min (1 k-point for the optics, 79 empty bands) and 23 min (133 empty bands, k·p interpolation between the k-points) on 4 vCPUs (Intel Xeon).", "Together these used 5.4 vCPU-hours."]}}